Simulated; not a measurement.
{"material": "amorphous Hf₀.₈Ga₀.₂O₁.₉ on InAlAs₂", "family": "amorphous insulators on silicon, germanium and other cubic channels", "design": {"channel": "InAlAs2", "host": "Hf", "guest": "Ga", "share": 0.2, "nitrogen": 0}, "what": "one periodic stack of amorphous Hf₀.₈Ga₀.₂O₁.₉ and InAlAs₂(001), with two interfaces", "formula": "Al24Ga10Hf40In24As40O107", "method": "A stack is periodic, with two abrupt interfaces on InAlAs₂(001), and has no native oxide, interlayer, hydrogen or fixed charge. Both of the channel's faces end in Al and In. The insulator has just enough extra anions to take the electrons of the faces' cut bonds. The channel is an unstrained, ordered cell of eight atoms, and not a random alloy. The insulator was melted and quenched between the faces by the learned potential PET-MAD, with every mass set to 25 u, under restraints that keep the channel whole, its back bonds free of anions, the anions apart and the film unpolarised. Then r²SCAN relaxed it for up to about eight steps at one k-point, with the channel's inner planes held, and lined up the two sides by the potentials at their atoms. The insulator's edges are medians over 6 cells of the glass alone, which PET-MAD quenched and r²SCAN relaxed. They are from PBE0 with 1/ε∞ of exact exchange, in one snapshot of PET-MAD's zero-point and 300 K vibrations. The channel's edges are HSE06's at r²SCAN's lattice, with the valence edge raised as spin–orbit coupling raises r²SCAN's. The code is our DFT code, but for the channel's lattice and spin–orbit shift and the glass's ε∞, which are VASP's.", "check_against_measurements": {"summary": "This method failed its check, against internal photoemission from one group on 12 channels and photoemission from seven groups on silicon. Between channels, a change in the insulator's conduction edge over the channel's valence edge was 0.68 eV off (root mean square), where 0.5 was allowed and predicting no change gives 0.70. A change of insulator was 0.69 eV off for electrons, against 0.64, and 0.87 for holes, against 0.92. Without silica, both were about twice as far off as predicting no change. Against internal photoemission, the conduction edges of insulators other than silica lay 0.5 eV too low on silicon, on average, and 0.5 eV too high on germanium. Barriers for holes were 0.7 eV too high on average, and Al₂O₃'s and HfO₂'s on silicon 0.9 to 2.3 eV too high. Nine of the alloy channels weren't compared, SiGe among them. The channel's gap, which the barrier for electrons subtracts, is unchecked, as are the density, the permittivity and the bonds.", "properties": {}}, "caveats": ["The potential feels no long-range field, and it sets where the ions near the interface end up, and so the interface's dipole. Melting eight pairs again in r²SCAN moved their mean barriers by up to 0.7 eV, and the standard errors leave that out.", "A stack has a gap if r²SCAN gives it over 0.3 eV at its one k-point. The others are averaged in, and the mean is unsound if they are the majority.", "By our own rule, a cell is partly crystallised if its cations' strongest Bragg peak is over half a perfect crystal's. Glassy ones have 0.15 to 0.4 of it, and some lie between.", "The hybrid's gaps of these glasses can miss those of real films by about 2 eV either way. Silica's is 9.9 eV against a measured 8.9 (Afanas'ev and Stesmans, 2000)."], "this_stack": {"electron_barrier_ev": 1.333, "hole_barrier_ev": 3.023, "r2scan_gap_at_one_k_point_ev": 1.806}, "mean_of_all_stacks": {"electron_barrier_ev": 1.447, "hole_barrier_ev": 2.91, "percent_with_a_gap": 100.0}, "partly_crystallised": false, "strongest_bragg_peak_of_the_cations": 0.201, "mean_atom_of_the_channel_faces": {"bonds_to_insulator_anions": 2.25, "bonds_to_insulator_cations": 0.125, "bonds_along_the_face": 0.0, "share_with_under_four_bonds": 0.062}, "largest_force_left_ev_angstrom": 0.142, "quench_ps": 14.1, "structure_from_learned_potential": {"lattice_angstrom": [[11.771, 0.0, 0.0], [0.0, 11.771, 0.0], [0.0, 0.0, 31.308]], "sites_fractional": [["Al", 0.0076, 0.9676, 0.4943], ["In", 0.2403, 0.239, 0.461], ["Al", 0.0051, 0.5162, 0.4649], ["In", 0.2421, 0.7165, 0.4625], ["Al", 0.5461, 0.0481, 0.4905], ["In", 0.7912, 0.2802, 0.4602], ["Al", 0.5214, 0.5381, 0.4779], ["In", 0.7615, 0.787, 0.4677], ["As", 0.1121, 0.3778, 0.4198], ["As", 0.4037, 0.1227, 0.428], ["As", 0.1144, 0.8798, 0.4311], ["As", 0.3944, 0.6138, 0.4181], ["As", 0.6126, 0.3852, 0.4282], ["As", 0.9039, 0.1215, 0.422], ["As", 0.6125, 0.899, 0.4229], ["As", 0.8865, 0.6435, 0.4221], ["Al", 0.9984, 0.2479, 0.3738], ["In", 0.2554, 0.0024, 0.3793], ["Al", 0.0044, 0.7597, 0.3764], ["In", 0.2518, 0.4989, 0.3735], ["Al", 0.5041, 0.2564, 0.3781], ["In", 0.7563, 0.0091, 0.3761], ["Al", 0.5085, 0.7576, 0.3772], ["In", 0.7501, 0.506, 0.3779], ["As", 0.1142, 0.125, 0.329], ["As", 0.3858, 0.375, 0.329], ["As", 0.1142, 0.625, 0.329], ["As", 0.3858, 0.875, 0.329], ["As", 0.6142, 0.125, 0.329], ["As", 0.8858, 0.375, 0.329], ["As", 0.6142, 0.625, 0.329], ["As", 0.8858, 0.875, 0.329], ["Al", 0.0, 0.0, 0.282], ["In", 0.25, 0.25, 0.282], ["Al", 0.0, 0.5, 0.282], ["In", 0.25, 0.75, 0.282], ["Al", 0.5, 0.0, 0.282], ["In", 0.75, 0.25, 0.282], ["Al", 0.5, 0.5, 0.282], ["In", 0.75, 0.75, 0.282], ["As", 0.1142, 0.375, 0.235], ["As", 0.3858, 0.125, 0.235], ["As", 0.1142, 0.875, 0.235], ["As", 0.3858, 0.625, 0.235], ["As", 0.6142, 0.375, 0.235], ["As", 0.8858, 0.125, 0.235], ["As", 0.6142, 0.875, 0.235], ["As", 0.8858, 0.625, 0.235], ["Al", 0.0, 0.25, 0.188], ["In", 0.25, 0.0, 0.188], ["Al", 0.0, 0.75, 0.188], ["In", 0.25, 0.5, 0.188], ["Al", 0.5, 0.25, 0.188], ["In", 0.75, 0.0, 0.188], ["Al", 0.5, 0.75, 0.188], ["In", 0.75, 0.5, 0.188], ["As", 0.1142, 0.125, 0.141], ["As", 0.3858, 0.375, 0.141], ["As", 0.1142, 0.625, 0.141], ["As", 0.3858, 0.875, 0.141], ["As", 0.6142, 0.125, 0.141], ["As", 0.8858, 0.375, 0.141], ["As", 0.6142, 0.625, 0.141], ["As", 0.8858, 0.875, 0.141], ["Al", 0.007, 0.9947, 0.0968], ["In", 0.2583, 0.2441, 0.0936], ["Al", 0.0048, 0.5028, 0.0914], ["In", 0.2481, 0.7454, 0.0904], ["Al", 0.5055, 0.9912, 0.0943], ["In", 0.7548, 0.246, 0.0964], ["Al", 0.4926, 0.5047, 0.0911], ["In", 0.7539, 0.7414, 0.0921], ["As", 0.1259, 0.3719, 0.0465], ["As", 0.3921, 0.1137, 0.0468], ["As", 0.0922, 0.864, 0.0479], ["As", 0.3808, 0.6265, 0.0378], ["As", 0.6176, 0.3682, 0.0511], ["As", 0.8971, 0.1219, 0.0512], ["As", 0.6063, 0.8584, 0.0457], ["As", 0.8932, 0.6278, 0.0403], ["Al", 0.9913, 0.2585, 0.0048], ["In", 0.2392, 0.9857, 0.0092], ["Al", 0.97, 0.7663, 0.9815], ["In", 0.2425, 0.4883, 0.9873], ["Al", 0.5492, 0.2108, 0.0061], ["In", 0.7713, 0.9773, 0.0123], ["Al", 0.4551, 0.7978, 0.9848], ["In", 0.7639, 0.4742, 0.0047], ["O", 0.1663, 0.4124, 0.673], ["O", 0.3611, 0.5175, 0.8411], ["Hf", 0.8362, 0.4544, 0.5452], ["O", 0.0453, 0.2182, 0.9538], ["O", 0.4879, 0.2797, 0.965], ["Hf", 0.7786, 0.6045, 0.9032], ["Hf", 0.1961, 0.0098, 0.6783], ["Ga", 0.4332, 0.5503, 0.788], ["O", 0.8705, 0.8616, 0.8291], ["O", 0.7402, 0.4811, 0.7183], ["O", 0.0467, 0.8171, 0.8815], ["Hf", 0.4728, 0.2733, 0.7915], ["Hf", 0.4619, 0.18, 0.6943], ["Ga", 0.6178, 0.2313, 0.5463], ["Hf", 0.7221, 0.5233, 0.7827], ["O", 0.6003, 0.6631, 0.482], ["O", 0.0987, 0.4888, 0.9409], ["Hf", 0.5325, 0.856, 0.7331], ["O", 0.8025, 0.0435, 0.7655], ["O", 0.1062, 0.06, 0.6168], ["Hf", 0.2427, 0.3263, 0.724], ["O", 0.9041, 0.6209, 0.536], ["Hf", 0.762, 0.6385, 0.6877], ["O", 0.7491, 0.0125, 0.9061], ["O", 0.8944, 0.7758, 0.701], ["O", 0.0066, 0.0555, 0.6927], ["Hf", 0.2869, 0.3897, 0.6235], ["Ga", 0.2195, 0.5245, 0.8136], ["O", 0.8353, 0.3939, 0.6085], ["O", 0.6991, 0.5288, 0.9471], ["Ga", 0.5533, 0.0626, 0.8495], ["O", 0.0639, 0.0919, 0.8049], ["O", 0.4227, 0.0849, 0.8178], ["O", 0.9009, 0.4228, 0.4847], ["O", 0.0659, 0.5911, 0.6226], ["O", 0.6229, 0.7408, 0.6962], ["Hf", 0.0767, 0.6109, 0.5568], ["Hf", 0.3474, 0.6045, 0.5615], ["Hf", 0.0622, 0.6204, 0.9031], ["O", 0.1039, 0.2825, 0.6094], ["O", 0.6799, 0.1444, 0.8343], ["Hf", 0.5007, 0.7053, 0.6512], ["O", 0.6897, 0.0841, 0.5021], ["Hf", 0.4115, 0.2771, 0.9107], ["O", 0.261, 0.8848, 0.6386], ["O", 0.4129, 0.8473, 0.7804], ["Hf", 0.5774, 0.4956, 0.591], ["O", 0.7305, 0.5969, 0.8412], ["Hf", 0.8673, 0.8728, 0.8987], ["O", 0.881, 0.8858, 0.9668], ["Hf", 0.8294, 0.8538, 0.7599], ["O", 0.9367, 0.2945, 0.6675], ["Hf", 0.8421, 0.7564, 0.5707], ["O", 0.3742, 0.7052, 0.5101], ["Hf", 0.7612, 0.2343, 0.6244], ["O", 0.0468, 0.2801, 0.8708], ["O", 0.8324, 0.6971, 0.63], ["O", 0.8277, 0.2737, 0.9056], ["O", 0.8785, 0.2269, 0.8135], ["O", 0.4962, 0.9262, 0.5141], ["O", 0.6141, 0.3322, 0.5945], ["O", 0.5072, 0.6877, 0.864], ["Hf", 0.146, 0.8759, 0.5892], ["O", 0.9557, 0.1041, 0.5139], ["O", 0.3521, 0.4469, 0.9297], ["O", 0.2216, 0.7234, 0.5715], ["O", 0.8092, 0.0969, 0.6605], ["O", 0.6207, 0.2046, 0.6687], ["O", 0.7037, 0.554, 0.5585], ["O", 0.3523, 0.8638, 0.8834], ["Hf", 0.1211, 0.1252, 0.9038], ["Hf", 0.0245, 0.6918, 0.672], ["O", 0.2403, 0.9386, 0.7293], ["Hf", 0.812, 0.0443, 0.5466], ["O", 0.2103, 0.1944, 0.5251], ["O", 0.8455, 0.9272, 0.597], ["O", 0.7027, 0.8023, 0.5379], ["Hf", 0.0473, 0.9271, 0.825], ["O", 0.5404, 0.0125, 0.7115], ["Ga", 0.4988, 0.8204, 0.9008], ["O", 0.0876, 0.5278, 0.843], ["O", 0.4596, 0.6976, 0.9422], ["O", 0.1433, 0.6992, 0.7131], ["O", 0.4091, 0.4117, 0.7625], ["O", 0.0161, 0.7746, 0.5691], ["O", 0.1789, 0.3918, 0.7841], ["Hf", 0.0053, 0.4266, 0.6279], ["O", 0.2655, 0.2007, 0.9086], ["O", 0.4758, 0.4999, 0.5314], ["O", 0.5696, 0.6198, 0.7839], ["O", 0.3725, 0.3252, 0.6778], ["O", 0.8893, 0.4472, 0.7842], ["O", 0.6541, 0.853, 0.7785], ["O", 0.3195, 0.8575, 0.9723], ["Hf", 0.3823, 0.5923, 0.899], ["O", 0.6415, 0.373, 0.7959], ["O", 0.688, 0.1256, 0.5831], ["O", 0.8997, 0.364, 0.9836], ["O", 0.1774, 0.1852, 0.6939], ["Ga", 0.3964, 0.959, 0.6217], ["O", 0.361, 0.0737, 0.6619], ["O", 0.7847, 0.6764, 0.7574], ["O", 0.5112, 0.8653, 0.6343], ["O", 0.6481, 0.1076, 0.9875], ["O", 0.4644, 0.3059, 0.8524], ["Hf", 0.0689, 0.1474, 0.5624], ["O", 0.0195, 0.2861, 0.7505], ["Hf", 0.0195, 0.3568, 0.8122], ["O", 0.4873, 0.1686, 0.5228], ["O", 0.3309, 0.0098, 0.5729], ["O", 0.1156, 0.5948, 0.4921], ["Hf", 0.6368, 0.7484, 0.8304], ["O", 0.3575, 0.2056, 0.7467], ["O", 0.1064, 0.9763, 0.5386], ["Hf", 0.2644, 0.7752, 0.7459], ["Hf", 0.7018, 0.0901, 0.7123], ["Ga", 0.7261, 0.2406, 0.7878], ["Ga", 0.3495, 0.1549, 0.5543], ["O", 0.1941, 0.8454, 0.8035], ["Hf", 0.3307, 0.9403, 0.827], ["Hf", 0.5358, 0.7716, 0.526], ["O", 0.5461, 0.8954, 0.9498], ["O", 0.9082, 0.6997, 0.9288], ["Hf", 0.8282, 0.1434, 0.87], ["O", 0.7573, 0.9246, 0.7024], ["O", 0.8001, 0.2398, 0.7329], ["Hf", 0.2018, 0.8519, 0.9192], ["O", 0.9609, 0.0311, 0.8803], ["O", 0.3578, 0.2708, 0.5916], ["O", 0.8794, 0.8979, 0.5082], ["O", 0.1879, 0.9918, 0.8651], ["O", 0.4058, 0.5259, 0.6201], ["O", 0.2249, 0.4916, 0.572], ["O", 0.5859, 0.1902, 0.7532], ["Hf", 0.8894, 0.9385, 0.6601], ["O", 0.2333, 0.668, 0.8972], ["O", 0.9863, 0.9247, 0.7626], ["O", 0.5612, 0.9048, 0.854], ["O", 0.4951, 0.6895, 0.5828], ["O", 0.103, 0.7395, 0.9563], ["O", 0.7255, 0.7717, 0.8892], ["O", 0.5157, 0.1164, 0.9032], ["O", 0.6263, 0.5798, 0.6451], ["O", 0.7386, 0.3137, 0.524], ["O", 0.0054, 0.4489, 0.5638], ["Hf", 0.8901, 0.3862, 0.7214], ["Ga", 0.0515, 0.1885, 0.657], ["Hf", 0.9669, 0.3613, 0.9228], ["O", 0.902, 0.1665, 0.5861], ["Hf", 0.9599, 0.112, 0.7577], ["O", 0.9349, 0.53, 0.6845], ["O", 0.2935, 0.6203, 0.7752], ["O", 0.9166, 0.5055, 0.8922], ["Ga", 0.6117, 0.0354, 0.9375], ["O", 0.0464, 0.8555, 0.6467], ["O", 0.1515, 0.9997, 0.9476], ["O", 0.4044, 0.7481, 0.704]]}, "structure_after_r2scan": {"lattice_angstrom": [[11.771, 0.0, 0.0], [0.0, 11.771, 0.0], [0.0, 0.0, 31.308]], "sites_fractional": [["Al", 0.9993, 0.9683, 0.4939], ["In", 0.2388, 0.2402, 0.4618], ["Al", 0.0012, 0.5117, 0.4646], ["In", 0.2366, 0.7134, 0.4625], ["Al", 0.5392, 0.0436, 0.4898], ["In", 0.7887, 0.2735, 0.4609], ["Al", 0.5173, 0.5341, 0.4777], ["In", 0.7522, 0.777, 0.4686], ["As", 0.1099, 0.3757, 0.4199], ["As", 0.401, 0.1235, 0.4282], ["As", 0.1105, 0.877, 0.4318], ["As", 0.391, 0.6135, 0.4184], ["As", 0.6118, 0.381, 0.429], ["As", 0.9034, 0.1189, 0.4222], ["As", 0.6091, 0.8954, 0.4235], ["As", 0.883, 0.6414, 0.4227], ["Al", 0.9967, 0.2462, 0.3738], ["In", 0.2531, 0.0007, 0.3798], ["Al", 0.0019, 0.7575, 0.3767], ["In", 0.2503, 0.4968, 0.3735], ["Al", 0.5028, 0.2554, 0.3777], ["In", 0.7544, 0.0061, 0.3766], ["Al", 0.5063, 0.7559, 0.3772], ["In", 0.7479, 0.5033, 0.3782], ["As", 0.1142, 0.125, 0.329], ["As", 0.3858, 0.375, 0.329], ["As", 0.1142, 0.625, 0.329], ["As", 0.3858, 0.875, 0.329], ["As", 0.6142, 0.125, 0.329], ["As", 0.8858, 0.375, 0.329], ["As", 0.6142, 0.625, 0.329], ["As", 0.8858, 0.875, 0.329], ["Al", 0.0, 0.0, 0.282], ["In", 0.25, 0.25, 0.282], ["Al", 0.0, 0.5, 0.282], ["In", 0.25, 0.75, 0.282], ["Al", 0.5, 0.0, 0.282], ["In", 0.75, 0.25, 0.282], ["Al", 0.5, 0.5, 0.282], ["In", 0.75, 0.75, 0.282], ["As", 0.1142, 0.375, 0.235], ["As", 0.3858, 0.125, 0.235], ["As", 0.1142, 0.875, 0.235], ["As", 0.3858, 0.625, 0.235], ["As", 0.6142, 0.375, 0.235], ["As", 0.8858, 0.125, 0.235], ["As", 0.6142, 0.875, 0.235], ["As", 0.8858, 0.625, 0.235], ["Al", 0.0, 0.25, 0.188], ["In", 0.25, 0.0, 0.188], ["Al", 0.0, 0.75, 0.188], ["In", 0.25, 0.5, 0.188], ["Al", 0.5, 0.25, 0.188], ["In", 0.75, 0.0, 0.188], ["Al", 0.5, 0.75, 0.188], ["In", 0.75, 0.5, 0.188], ["As", 0.1142, 0.125, 0.141], ["As", 0.3858, 0.375, 0.141], ["As", 0.1142, 0.625, 0.141], ["As", 0.3858, 0.875, 0.141], ["As", 0.6142, 0.125, 0.141], ["As", 0.8858, 0.375, 0.141], ["As", 0.6142, 0.625, 0.141], ["As", 0.8858, 0.875, 0.141], ["Al", 0.0054, 0.9953, 0.0964], ["In", 0.2569, 0.2449, 0.094], ["Al", 0.0035, 0.5029, 0.0915], ["In", 0.2478, 0.7455, 0.0904], ["Al", 0.5036, 0.9922, 0.0939], ["In", 0.7527, 0.248, 0.0967], ["Al", 0.492, 0.5048, 0.0911], ["In", 0.7521, 0.7432, 0.0924], ["As", 0.1222, 0.3702, 0.0464], ["As", 0.3886, 0.1145, 0.0462], ["As", 0.0893, 0.862, 0.0476], ["As", 0.3781, 0.6251, 0.0368], ["As", 0.6137, 0.3671, 0.0507], ["As", 0.8927, 0.1215, 0.0512], ["As", 0.6026, 0.8564, 0.0451], ["As", 0.8913, 0.6291, 0.0406], ["Al", 0.986, 0.2575, 0.0052], ["In", 0.2348, 0.9862, 0.0087], ["Al", 0.9645, 0.7663, 0.9815], ["In", 0.2359, 0.4861, 0.9872], ["Al", 0.5448, 0.211, 0.0056], ["In", 0.7663, 0.9781, 0.0121], ["Al", 0.448, 0.7946, 0.9843], ["In", 0.7602, 0.4754, 0.0055], ["O", 0.16, 0.4116, 0.6731], ["O", 0.3526, 0.5151, 0.8412], ["Hf", 0.8302, 0.4494, 0.545], ["O", 0.0388, 0.2167, 0.9542], ["O", 0.4846, 0.2796, 0.9642], ["Hf", 0.7717, 0.603, 0.9034], ["Hf", 0.19, 0.0097, 0.6783], ["Ga", 0.4245, 0.5482, 0.7884], ["O", 0.8626, 0.8574, 0.829], ["O", 0.7322, 0.4772, 0.7185], ["O", 0.039, 0.8159, 0.8815], ["Hf", 0.4648, 0.2713, 0.792], ["Hf", 0.4552, 0.1786, 0.6949], ["Ga", 0.613, 0.2227, 0.5458], ["Hf", 0.7144, 0.5204, 0.7829], ["O", 0.5948, 0.6605, 0.4818], ["O", 0.091, 0.4872, 0.9412], ["Hf", 0.5246, 0.8523, 0.7319], ["O", 0.7929, 0.0417, 0.7661], ["O", 0.0993, 0.0577, 0.6173], ["Hf", 0.2357, 0.3251, 0.7239], ["O", 0.8959, 0.6176, 0.5383], ["Hf", 0.7537, 0.6338, 0.6872], ["O", 0.7395, 0.0098, 0.9063], ["O", 0.886, 0.7724, 0.7015], ["O", 0.9994, 0.0526, 0.693], ["Hf", 0.2796, 0.3857, 0.6235], ["Ga", 0.211, 0.5222, 0.8136], ["O", 0.8279, 0.3912, 0.6091], ["O", 0.6941, 0.528, 0.9476], ["Ga", 0.5438, 0.0599, 0.8498], ["O", 0.0533, 0.0905, 0.8053], ["O", 0.4141, 0.0839, 0.8179], ["O", 0.8961, 0.4198, 0.4848], ["O", 0.0566, 0.5898, 0.6227], ["O", 0.615, 0.7346, 0.6961], ["Hf", 0.0697, 0.6088, 0.557], ["Hf", 0.3403, 0.6021, 0.5618], ["Hf", 0.0543, 0.6177, 0.9032], ["O", 0.0978, 0.2802, 0.6099], ["O", 0.6698, 0.1425, 0.835], ["Hf", 0.4923, 0.6972, 0.6514], ["O", 0.6818, 0.0843, 0.5024], ["Hf", 0.4037, 0.2745, 0.9112], ["O", 0.2526, 0.882, 0.6396], ["O", 0.405, 0.8474, 0.7793], ["Hf", 0.569, 0.4887, 0.5902], ["O", 0.7228, 0.5945, 0.8413], ["Hf", 0.8588, 0.8707, 0.8989], ["O", 0.8759, 0.8853, 0.9667], ["Hf", 0.8206, 0.8499, 0.76], ["O", 0.9308, 0.2925, 0.6684], ["Hf", 0.8384, 0.7578, 0.5712], ["O", 0.3672, 0.7039, 0.5105], ["Hf", 0.7535, 0.2308, 0.6243], ["O", 0.0401, 0.2788, 0.8712], ["O", 0.826, 0.6958, 0.6301], ["O", 0.8213, 0.2686, 0.9066], ["O", 0.8689, 0.2257, 0.8143], ["O", 0.4931, 0.9238, 0.5158], ["O", 0.6062, 0.3259, 0.5938], ["O", 0.4982, 0.6854, 0.8633], ["Hf", 0.1404, 0.8744, 0.5888], ["O", 0.9488, 0.1052, 0.5142], ["O", 0.3428, 0.4441, 0.9296], ["O", 0.2149, 0.721, 0.5721], ["O", 0.8023, 0.0942, 0.6609], ["O", 0.6141, 0.2033, 0.6691], ["O", 0.6914, 0.5405, 0.5552], ["O", 0.3428, 0.8597, 0.8827], ["Hf", 0.1132, 0.1238, 0.9037], ["Hf", 0.0158, 0.6898, 0.6723], ["O", 0.2304, 0.9362, 0.7292], ["Hf", 0.8061, 0.0433, 0.5468], ["O", 0.2045, 0.1909, 0.5257], ["O", 0.8385, 0.9268, 0.5974], ["O", 0.6966, 0.7933, 0.5389], ["Hf", 0.0397, 0.9246, 0.8247], ["O", 0.5339, 0.0105, 0.7119], ["Ga", 0.4894, 0.8173, 0.9005], ["O", 0.0793, 0.5258, 0.8432], ["O", 0.4511, 0.6949, 0.9416], ["O", 0.1342, 0.6976, 0.7135], ["O", 0.4015, 0.4097, 0.7627], ["O", 0.0115, 0.7746, 0.5673], ["O", 0.1697, 0.3902, 0.784], ["Hf", 0.9984, 0.4245, 0.628], ["O", 0.2584, 0.197, 0.9102], ["O", 0.4656, 0.4971, 0.5308], ["O", 0.5614, 0.6163, 0.7838], ["O", 0.3657, 0.3235, 0.6781], ["O", 0.8815, 0.4457, 0.7846], ["O", 0.6448, 0.8487, 0.7777], ["O", 0.3126, 0.8558, 0.9722], ["Hf", 0.3735, 0.5894, 0.8989], ["O", 0.6346, 0.3699, 0.7965], ["O", 0.6808, 0.1192, 0.5842], ["O", 0.8946, 0.3634, 0.9842], ["O", 0.17, 0.1842, 0.6941], ["Ga", 0.3889, 0.9542, 0.6227], ["O", 0.355, 0.0716, 0.6623], ["O", 0.776, 0.6729, 0.7573], ["O", 0.5018, 0.8601, 0.6374], ["O", 0.6417, 0.1057, 0.9872], ["O", 0.455, 0.3044, 0.8528], ["Hf", 0.0629, 0.1456, 0.5624], ["O", 0.0109, 0.2832, 0.7512], ["Hf", 0.0109, 0.3548, 0.8126], ["O", 0.4803, 0.1624, 0.5234], ["O", 0.3212, 0.0045, 0.5739], ["O", 0.1092, 0.5913, 0.4926], ["Hf", 0.6286, 0.7453, 0.8303], ["O", 0.3502, 0.2042, 0.7468], ["O", 0.0977, 0.9757, 0.5386], ["Hf", 0.2569, 0.7727, 0.7456], ["Hf", 0.6943, 0.0876, 0.7122], ["Ga", 0.7174, 0.2365, 0.7881], ["Ga", 0.3429, 0.1493, 0.5547], ["O", 0.1863, 0.8432, 0.8032], ["Hf", 0.3225, 0.9381, 0.8268], ["Hf", 0.5288, 0.7679, 0.526], ["O", 0.5367, 0.8928, 0.9494], ["O", 0.9009, 0.6979, 0.9291], ["Hf", 0.8188, 0.1404, 0.8705], ["O", 0.75, 0.9223, 0.7027], ["O", 0.7928, 0.2369, 0.7336], ["Hf", 0.1939, 0.8495, 0.9195], ["O", 0.9517, 0.029, 0.8802], ["O", 0.3501, 0.2657, 0.592], ["O", 0.8712, 0.8985, 0.5089], ["O", 0.18, 0.9917, 0.8642], ["O", 0.3988, 0.5227, 0.6204], ["O", 0.2176, 0.4894, 0.5731], ["O", 0.5784, 0.1888, 0.7534], ["Hf", 0.8822, 0.936, 0.6603], ["O", 0.2252, 0.6647, 0.8976], ["O", 0.9767, 0.9229, 0.7626], ["O", 0.551, 0.902, 0.8536], ["O", 0.4872, 0.6879, 0.5831], ["O", 0.0963, 0.7373, 0.9564], ["O", 0.7172, 0.7698, 0.8894], ["O", 0.5054, 0.1129, 0.9035], ["O", 0.6206, 0.5744, 0.644], ["O", 0.738, 0.3035, 0.5252], ["O", 0.9992, 0.4456, 0.5641], ["Hf", 0.8822, 0.3837, 0.7217], ["Ga", 0.0433, 0.1855, 0.6571], ["Hf", 0.9596, 0.3591, 0.9234], ["O", 0.8956, 0.1637, 0.5871], ["Hf", 0.9505, 0.1098, 0.7577], ["O", 0.9268, 0.5278, 0.6849], ["O", 0.285, 0.6194, 0.7758], ["O", 0.9086, 0.5026, 0.8925], ["Ga", 0.6022, 0.0327, 0.9378], ["O", 0.0367, 0.8512, 0.6456], ["O", 0.1444, 0.9979, 0.9472], ["O", 0.3958, 0.742, 0.7043]]}, "definitions": "The barrier for holes is the channel's valence edge less the insulator's, and that for electrons is the insulator's conduction edge less the channel's. By our own rule, the glass's valence edge passes over one filled level for every 20 anions, which in oxides usually puts it 0.2 to 0.7 eV under the highest, and with nitrogen can put it further. Its conduction edge passes over up to as many empty levels that are spread over fewer than ten atoms.", "run_times": ["r²SCAN and HSE06 on the channel's crystal in our DFT code (8 atoms): 322 s on 16 vCPUs (Intel Xeon).", "melt, quench and vibrations of the glass with PET-MAD, 6 runs (116 atoms): 2,748 to 3,529 s each on 4 vCPUs (AMD EPYC).", "r²SCAN relaxation of the glass in our DFT code, 6 runs (116 atoms): 183 to 1,103 s each on 16 vCPUs (AMD EPYC).", "levels of the glass in our DFT code, once with HSE06 and twice with dielectric-dependent PBE0, 6 runs (116 atoms): 951 to 1,694 s each on 16 vCPUs (AMD EPYC).", "melt and quench of the insulator on the channel with PET-MAD, 10 runs (245 atoms): 1,240 to 1,692 s each on 16 vCPUs (AMD EPYC).", "r²SCAN relaxation of the stack in our DFT code, 10 runs (245 atoms): 242 to 1,433 s each on 16 vCPUs (AMD EPYC, Intel Xeon)."]}